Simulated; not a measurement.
{"formula": "K3PtH5", "space_group": "P4/mbm", "property": "elastic stiffness", "method": {"name": "r²SCAN, from the stresses under strains of about 1% with the atoms relaxed, at 0 K", "program": "dft", "known_error": "In our tests of r²SCAN on semiconductors and insulators without moments, the bulk modulus was typically 6% from the measured one (167 crystals), and the shear modulus 4%, mostly too high (57)."}, "notes": ["The constants are the independent ones, in Voigt's notation, with x along a and y in the plane of a and b.", "The first three moduli are a polycrystal's, as Hill's means of Reuss's and Voigt's bounds, and they give the sound speeds and the Debye temperature. The hydrostatic bulk modulus is a single crystal's, in the limit of zero pressure. The minimum conductivity is Cahill's estimate of what vibrations alone would carry in the same solid fully disordered, at high temperature, and isn't the crystal's.", "An elastically stable crystal can still have unstable vibrations.", "The values leave out spin–orbit coupling.", "The remaining notes are on the crystal's structure and ground state.", "The gap in r²SCAN is typically 20 to 30% too narrow, by our tests."], "values": {"bulk_modulus_GPa": 19.7, "shear_modulus_GPa": 10.7, "young_modulus_GPa": 27.2, "poisson_ratio": 0.27, "elastically_stable": true, "elastic_constants_GPa": {"C11": 30.6, "C12": 11.7, "C13": 13.2, "C33": 42.6, "C44": 8.8, "C66": 15.3}, "density_g_per_cm3": 3.41, "hydrostatic_bulk_modulus_GPa": 19.5, "bulk_modulus_bounds_GPa": [19.5, 20.0], "shear_modulus_bounds_GPa": [10.4, 11.0], "universal_anisotropy_index": 0.29, "bulk_over_shear_modulus": 1.85, "young_moduli_along_x_y_z_GPa": [24.3, 24.3, 34.4], "linear_compressibilities_along_x_y_z_per_TPa": [20.2, 20.2, 10.9], "longitudinal_sound_speed_km_per_s": 3.16, "transverse_sound_speed_km_per_s": 1.77, "mean_sound_speed_km_per_s": 1.97, "debye_temperature_K": 227, "minimum_lattice_thermal_conductivity_W_per_m_K": 0.56}, "structure": {"cell": {"a": 7.356, "c": 5.719}, "sites": [["K", "2a", 0, 0, 0], ["K", "4h", 0.1833, 0.6833, 0.5], ["Pt", "2d", 0, 0.5, 0], ["H", "2b", 0, 0, 0.5], ["H", "8k", 0.3869, 0.8869, 0.2011]], "relaxed_in": "r²SCAN", "starting_structure": "a calculated one from the Materials Project"}, "ground_state": {"method": "r²SCAN", "program": "dft", "energy_above_hull_meV_per_atom": 4, "magnetic_order": "none"}, "run_times": {"this_property": ["r²SCAN relaxation in a fixed cell for the elastic constants, 5 runs (18 atoms, 72 k-points): from 8 s (3 steps) to 11 s (4 steps) on 16 vCPUs (AMD EPYC), summing to 45 s."]}}